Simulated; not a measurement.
{"formula": "Mg2ZnGa8", "space_group": "P4/mmm", "property": "electric field gradients and quadrupole couplings", "method": {"name": "r²SCAN", "program": "dft", "known_error": "In our tests on 74 crystals, 83 quadrupole couplings of various elements lay typically 10% from the measured ones, and within 25% four times in five, though small ones can be far off."}, "notes": ["The gradients are for atoms at rest. Vzz is the tensor's principal value of largest size. A coupling is the size of eQVzz/h, for the isotope's tabulated quadrupole moment Q (Stone, IAEA, INDC(NDS)-0833, 2021). A site's number counts its element's sites in the structure's order."], "caution": "Some of these results are doubtful; see the notes after them.", "structure": {"cell": {"a": 4.108, "c": 11.67}, "sites": [["Mg", "2g", 0, 0, 0.3243], ["Zn", "1a", 0, 0, 0], ["Ga", "2e", 0, 0.5, 0.5], ["Ga", "2h", 0.5, 0.5, 0.3123], ["Ga", "4i", 0, 0.5, 0.1415]], "relaxed_in": "r²SCAN", "starting_structure": "a calculated one from the Alexandria database"}, "values": {"sites": {"Mg": {"Vzz_1e21_V_per_m2": 0.25, "asymmetry": 0.0, "isotope": "25Mg", "quadrupole_coupling_size_MHz": 1.21, "highest_NQR_line_MHz": 0.364}, "Zn": {"Vzz_1e21_V_per_m2": null}, "Ga1": {"Vzz_1e21_V_per_m2": 2.84, "asymmetry": 0.64, "Vzz_axis": "at right angles to c", "isotope": "69Ga", "quadrupole_coupling_size_MHz": 11.8, "highest_NQR_line_MHz": 6.27}, "Ga2": {"Vzz_1e21_V_per_m2": 3.03, "asymmetry": 0.0, "Vzz_axis": "along c", "isotope": "69Ga", "quadrupole_coupling_size_MHz": 12.5, "highest_NQR_line_MHz": 6.27}, "Ga3": {"Vzz_1e21_V_per_m2": 2.95, "asymmetry": 0.97, "Vzz_axis": "at right angles to c", "isotope": "69Ga", "quadrupole_coupling_size_MHz": 12.2, "highest_NQR_line_MHz": 6.98}}}, "ground_state": {"method": "r²SCAN", "program": "dft", "energy_above_hull_meV_per_atom": 91, "magnetic_order": "none"}, "notes_on_the_results": {"notes": ["In 10²¹ V/m², Vzz comes out as −0.24 (asymmetry 0.00) at Zn. That isn't given as a value, since it changes much with the k-points.", "At Ga1, a coarser mesh of k-points changes the gradient by 10%.", "At Ga3, a coarser mesh of k-points changes the gradient by 10%.", "By Löwdin's projections, Ga1's p orbital along the axis of Vzz holds 0.62 electrons, and the two across it 0.79 each on average; Ga2's p orbital along the axis of Vzz holds 0.63 electrons, and the two across it 0.81 each on average; Ga3's p orbital along the axis of Vzz holds 0.62 electrons, and the two across it 0.79 each on average. These counts move charge from anions to cations, so they compare only between sites with like neighbours, and to about 0.03 electron. In our tests an imbalance of under 0.2 electron followed the gradient poorly.", "At Mg, a coarser mesh of k-points may change the gradient by up to a quarter, or by 0.04 × 10²¹ V/m² where it is small.", "Where the asymmetry is near 1, Vzz's sign and axis say little."]}, "run_times": {"this_property": ["r²SCAN single point with electric field gradients (11 atoms, 968 k-points): 10 s on 16 vCPUs (AMD EPYC).", "r²SCAN single point with electric field gradients (11 atoms, 432 k-points): 17 s on 4 vCPUs (AMD EPYC).", "r²SCAN single point (11 atoms, 432 k-points): 23 s on 4 vCPUs (AMD EPYC).", "Together these used 5.3 vCPU-minutes."]}}